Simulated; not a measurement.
{"formula": "SeF4", "space_group": "P2_12_12_1", "property": "spin–orbit splittings at the band edges", "method": {"name": "r²SCAN with spin–orbit coupling", "program": "dft", "known_error": "In our tests on 11 semiconductors with no atom heavier than tellurium, r²SCAN's split-off energies were typically 5% under the measured ones (in Carrier and Wei, arXiv:cond-mat/0403409), while its gaps are usually too narrow, and its spin splittings have had only one test against measurement (Sakano et al., arXiv:1205.3005)."}, "notes": ["The bands, and so the gap, were made self-consistent with spin–orbit coupling, with no atom moved.", "Coordinates of k are in the reciprocal axes of the conventional cell.", "The remaining notes are on the crystal's structure and ground state.", "In a crystal of molecules, the gap in r²SCAN+rVV10 was typically 35 to 45% narrower than by G₀W₀ in our tests."], "values": {"r²SCAN_gap_without_the_coupling_eV": 4.99, "r²SCAN_gap_with_the_coupling_eV": 4.95, "valence_top_at": "Γ", "conduction_bottom_at": "near k = (0, 0.29, 0)", "valence_spin_splitting_meV": 0, "valence_spin_splitting_coefficient_α_eV_Å": "under 0.05", "conduction_spin_splitting_meV": 49}, "structure": {"cell": {"a": 4.683, "b": 5.396, "c": 11.505}, "sites": [["Se", "4a", 0.1628, 0.0894, 0.125], ["F", "4a", 0.0266, 0.801, 0.1902], ["F", "4a", 0.0601, 0.9328, 0.72], ["F", "4a", 0.1417, 0.6502, 0.5603], ["F", "4a", 0.1822, 0.0932, 0.5225]], "relaxed_in": "r²SCAN+rVV10", "starting_structure": "a calculated one from the Materials Project"}, "ground_state": {"method": "r²SCAN+rVV10", "program": "dft", "energy_above_hull_meV_per_atom": 0, "magnetic_order": "none"}, "notes_on_the_results": {"notes": ["Without the coupling, neither edge is a threefold level that lies clear of the other bands, so no split-off energy is given.", "Spins at the valence edge: the band's two branches lie within 1 meV of each other. Near Γ they have no splitting that is linear in k, or one with a coefficient under 0.05 eV Å. The fit gives about 0.022, which is too small to be resolved here.", "Spins at the conduction edge: the band's two branches lie 49 meV apart, with their spins along [0 1 0]. The edge is a valley away from the k-points at which time reversal makes them meet, so it has no linear coefficient. Of such points the band comes nearest to the edge at the zone-boundary point k = (0, 0.5, 0), 82 meV higher, near which its branches part by 2αk, with α of 0.61 eV Å along [0 1 0] and next to nothing across it."]}, "run_times": {"this_property": ["r²SCAN single point, 2 runs (20 atoms): 17 s (40 k-points) and 49 s (144 k-points) on 4 vCPUs (Intel Xeon Platinum 8488C).", "r²SCAN single point with band energies, 2 runs (20 atoms, 40 k-points): 24 s (bands at 11 k-points) and 43 s (bands at 67 k-points) on 4 vCPUs (Intel Xeon).", "r²SCAN single point with band energies (20 atoms, 40 k-points, bands at 6 k-points): 5 s on 16 vCPUs (AMD EPYC).", "r²SCAN single point with band energies (20 atoms, 40 k-points, bands at 6 k-points): 3 s on one H100 GPU.", "r²SCAN+SOC single point with band energies (20 atoms, 40 k-points, with a search for the band edges over many further k-points): 58 s on 16 vCPUs (AMD EPYC).", "Together these used 26 vCPU-minutes and 3 s of an H100."]}}